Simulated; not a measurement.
{"formula": "LaCo4Ge6", "space_group": "I-42m", "property": "orbital make-up of the electronic states", "method": {"name": "r²SCAN, with Löwdin's projections of the states", "program": "our DFT code", "known_error": "In our tests on 61 crystals, our DFT code and VASP agreed within 0.05 eV on a centre and 1 point on a share nine times in ten, but another choice of orbitals often changes a share by 10 to 60% of itself, and typically moves a centre by 0.1 eV, or by 0.3 for an early metal's d and 0.7 for a metal's p."}, "notes": ["Our DFT code projects the states on free atoms' orbitals, made orthogonal by Löwdin's method, and our own script averages over energy, so counts and shares are approximate.", "A shell's centre is the mean energy of the middle 80% of its filled states, over all its element's atoms, and its marks are the means around their 10% and 90% points. Its count includes its share of the bonds, so a formally empty shell has one too.", "Energies are from the Fermi level, and states are counted down to −12 eV, or −17 for La 5d, Ge 4s and Ge 4p. A shell may have gaps between its marks, so its centre is a mean and needn't be a level. Weight in a distant band can pull a mark far out, and the centre too.", "Densities of states are of both spins, and are converged to about 5%, except beside narrow peaks and in dips. Those at the Fermi level are averaged over about 0.1 eV, so beside a steep edge they take in its tail.", "The rest of the states lies in shells that aren't named, such as most elements' outer s, or in no orbital, as between the atoms. Most metals' empty p shells aren't projected on, so their neighbours' counts and shares take in part of that weight.", "The d shell of La is wide enough to take in part of the neighbours' states, so its weight in the filled states and at the Fermi level can be too high.", "The f shell of La is empty in the free atom, so its count is mixed in from other states, and its weight in the filled states and at the Fermi level depends much on the projection.", "The remaining notes are on the crystal's structure and ground state.", "r²SCAN puts the magnetic metals Cr, Fe and Co too low in energy beside many of their compounds, so one that has been made can seem unstable, most of all where that element is among its competing phases."], "structure": {"cell": {"a": 6.342, "c": 8.51}, "sites": [["La", "2a", 0, 0, 0], ["Co", "8i", 0.1689, 0.1689, 0.4094], ["Ge", "4c", 0, 0.5, 0], ["Ge", "8i", 0.1824, 0.1824, 0.6914]], "relaxed_in": "r²SCAN", "starting_structure": "a calculated one from the Alexandria database"}, "values": {"filled_shells": {"La 5d": {"electrons_per_atom": 2.4, "centre_eV": -3.78, "lower_mark_eV": -9.6, "upper_mark_eV": -1.1}, "La 4f": {"electrons_per_atom": 0.2, "centre_eV": -2.18, "lower_mark_eV": -5.9, "upper_mark_eV": -0.7}, "Co 3d": {"electrons_per_atom": 8.0, "centre_eV": -2.14, "lower_mark_eV": -4.1, "upper_mark_eV": -1.0}, "Ge 4s": {"electrons_per_atom": 1.4, "centre_eV": -9.09, "lower_mark_eV": -11.5, "upper_mark_eV": -4.6}, "Ge 4p": {"electrons_per_atom": 2.7, "centre_eV": -3.85, "lower_mark_eV": -8.3, "upper_mark_eV": -1.4}}, "states_at_the_fermi_level_per_eV_per_atom": 0.44, "mean_states_per_eV_per_atom_in_ranges_from_the_fermi_level": {"−1.5 to 0 eV": 0.64, "−0.3 to 0 eV": 0.38, "0 to 0.3 eV": 0.55, "0 to 1.5 eV": 0.55}, "shares_at_the_fermi_level_percent": {"Co 3d": 60, "Ge 4p": 28, "La 5d": 6, "Ge 4s": 3, "La 4f": 1, "the rest": 2}, "states_at_the_fermi_level_per_eV_per_atom_of_its_element": {"La 5d": 0.28, "La 4f": 0.067, "Co 3d": 0.73, "Ge 4s": 0.023, "Ge 4p": 0.23}}, "ground_state": {"method": "r²SCAN", "program": "our DFT code", "energy_above_hull_meV_per_atom": 56, "magnetic_order": "none"}, "notes_on_the_results": {"notes": ["Within 1.5 eV of the Fermi level the density of states, per eV and atom and averaged over about 0.1 eV, is highest (1.78) at −1.45 eV. It stays above half of that from −2.68 to −1.12 eV, which reaches beyond those 1.5 eV. Within 1.5 eV of the Fermi level it is lowest (0.037) at −0.85 eV."]}, "run_times": {"this_property": ["Our DFT code, r²SCAN single point with density of states (11 atoms, 8×8×8 k-mesh, 15×15×15 k-mesh for the density of states): 57 s on 16 vCPUs (AMD EPYC)."]}}